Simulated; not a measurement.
{"formula": "CuScO2", "space_group": "P6_3/mmc", "property": "large polarons", "method": {"name": "r²SCAN, by Fröhlich's model and Feynman's solution of it, from the band masses, the Born charges and the vibrations at Γ", "program": "dft", "known_error": "In our tests on six simple semiconductors and halides, the electrons' coupling lay within 20% of the value that follows from measurements in five (listed by Devreese, arXiv:cond-mat/0004497) and was half of it in CuCl (whose measured phonon we took from memory), and holes, edges of d or f bands and compounds of Pb, Bi or Po weren't tested."}, "notes": ["Masses are in electron masses, at the polar phonons' energy from each band edge, and α is the Fröhlich coupling. The model leaves out short-range forces, which can trap a carrier whatever its α.", "The remaining notes are on the crystal's structure and ground state.", "r²SCAN binds monovalent Cu in oxides too weakly against divalent Cu and the metal, by about 0.1 eV for each Cu atom in our test against measurement. So it makes Cu₂O unstable against CuO and Cu, though the real one is stable.", "r²SCAN puts Cu's and Ag's filled d levels too high, so such a compound's gap is typically 0.8 to 1.5 eV too narrow, and can close."], "values": {"electron_frohlich_coupling": 1.48, "electron_polaron_binding_meV": 102, "electron_polaron_mass_m_e": 1.4, "hole_frohlich_coupling": null, "hole_polaron_binding_meV": null, "hole_polaron_mass_m_e": null, "mean_longitudinal_polar_phonon_meV": 68}, "structure": {"cell": {"a": 3.216, "c": 11.351}, "sites": [["Cu", "2c", "1/3", "2/3", 0.25], ["Sc", "2a", 0, 0, 0], ["O", "4f", "1/3", "2/3", 0.0895]], "relaxed_in": "r²SCAN", "starting_structure": "a measured one from the Crystallography Open Database"}, "ground_state": {"method": "r²SCAN", "program": "dft", "energy_above_hull_meV_per_atom": 12, "magnetic_order": "none"}, "notes_on_the_results": {"notes": ["ε∞ is 5.50 and ε₀ is 12.5, and 1/ε∞ − 1/ε₀, as a mean over directions, is 0.0997. The longitudinal polar modes that screen most lie between 55 and 89 meV.", "Electrons, at M: the conductivity mass is 1.1, and α uses ⟨√m⟩² = 1.1. Summed over the polar modes, α is 1.48, and with a mean phonon of 68 meV the length √(ħ/2mω) is 7.2 Å. The polaron is bound by 102 meV, and its mass is 1.4.", "Holes, at H: the conductivity mass is 4.9, and α uses ⟨√m⟩² = 6.2, over 2 bands. Summed over the polar modes, α is 3.47, and with a mean phonon of 68 meV the length √(ħ/2mω) is 3.0 Å. The polaron is bound by 249 meV, and its mass is 14. With the band's anisotropy, the coupling is taken to add to the polaron's mass as α = 4.26 would in a round band. The bands' mixing, which is left out, would make the polaron heavier. By direction and band, the masses run from about 3.1 to 32 or more, so one mass stands for them only roughly. The polaron's binding and mass are unsure, and α is rough, since the length is too short for a model that treats the crystal as a continuum. None of these numbers for the holes counts as a value, since in r²SCAN another valley, or a flat stretch of the band, lies within 0.05 eV of their edge, and the model leaves that out."]}, "run_times": {"this_property": ["r²SCAN DFPT Γ-point phonons, permittivity and Born charges with their ground state (8 atoms, 243 k-points, 400-point k-mesh for the field's response in a reduced basis): 2.1 min on 16 vCPUs (AMD EPYC).", "r²SCAN single point with band energies, 4 runs (8 atoms, 98 k-points): from 3 s (bands at 19 k-points) to 5 s (bands at 56 k-points) on 4 vCPUs (AMD EPYC), summing to 15 s.", "Together these used 35 vCPU-minutes."]}}